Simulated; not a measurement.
{"formula": "Eu7Cl2F12", "space_group": "P-6", "property": "effective masses", "method": {"name": "r²SCAN without spin–orbit coupling or phonons, as the bare bands' conductivity masses, averaged over each edge's carriers at 300 K", "program": "The DFT code and BoltzTraP2 26.3.1", "known_error": "We have no test on magnets or on bands as narrow as its holes', whose masses depend strongly on the functional, and whose real carriers often hop as small polarons."}, "notes": ["A carrier's mass is the harmonic mean over directions.", "The distance to the next band is the least at one k-point, among the states within 0.1 eV of the edge.", "A density-of-states mass is that of one band with both spins which would hold as many carriers.", "Spin–orbit coupling on its heavy atoms can change the masses markedly.", "The moments are held in their order, which a real crystal may have lost at 300 K. Another order, even of nearly the same energy, can halve or double a heavy mass.", "Values are capped at 50 mₑ. A heavier mass is only rough, and the interpolation's noise can make it far too light.", "r²SCAN puts europium's filled 4f states too high, so the holes here may be theirs where a real crystal's aren't.", "The remaining notes are on the crystal's structure and ground state.", "r²SCAN can make the volume of a compound of divalent Eu 5% too small.", "r²SCAN puts europium's filled 4f states too high, so the real gap may be much wider than r²SCAN's.", "r²SCAN can choose the wrong magnetic order, or give one to a crystal that really has none."], "caution": "Some of these results are doubtful; see the notes after them.", "structure": {"cell": {"a": 9.98, "c": 3.894}, "sites": [["Eu", "1a", 0, 0, 0], ["Eu", "3j", 0.4104, 0.1119, 0], ["Eu", "3k", 0.1148, 0.7119, 0.5], ["Cl", "1c", "1/3", "2/3", 0], ["Cl", "1f", "2/3", "1/3", 0.5], ["F", "3j", 0.1192, 0.2762, 0], ["F", "3j", 0.4303, 0.3688, 0], ["F", "3k", 0.0479, 0.4353, 0.5], ["F", "3k", 0.2153, 0.1203, 0.5]], "relaxed_in": "r²SCAN", "starting_structure": "a calculated one from the Materials Project"}, "values": {"electron_mass_mₑ": 0.61, "electron_masses_by_direction_mₑ": {"in the ab plane": 0.67, "along c": 0.52}, "electron_density_of_states_mass_mₑ": 0.38, "effective_density_of_conduction_states_at_300_K_per_cm3": 5.9e+18, "conduction_bottom_at": "Γ", "distance_to_the_next_conduction_band_of_its_spin_eV": 0.49, "distance_to_the_conduction_bottom_of_the_other_spin_eV": 0.49, "hole_mass_mₑ": "over 50", "hole_masses_by_direction_mₑ": {"in the ab plane": "over 50", "along c": "over 50"}, "hole_density_of_states_mass_mₑ": 44, "effective_density_of_valence_states_at_300_K_per_cm3": 7.3e+21, "valence_top_at": "K", "distance_to_the_next_valence_band_of_its_spin_eV": 0.0, "distance_to_the_valence_top_of_the_other_spin_eV": "over 3"}, "ground_state": {"method": "r²SCAN", "program": "dft", "energy_above_hull_meV_per_atom": 0, "magnetic_order": "ferromagnetic", "kind_of_order_is_decided_in_this_method": false}, "notes_on_the_results": {"notes": ["The valence band comes within 0.02 eV of its top at Γ too.", "Holes, whose edge lies at K: 6900 mₑ in the ab plane and 330 along c, with a harmonic mean of 900. Their band comes within 0.02 eV of that edge at Γ, where the gap counts as direct. Their density-of-states mass, that of one band with both spins which would hold as many carriers as all their valleys do, is 44.1 mₑ. At the edge's own wavevector, the next band of its spin lies 0.02 eV lower. Among the states within 0.1 eV of the edge, that vertical distance falls to zero. The other spin's edge lies about 5.96 eV lower.", "The gap of these bands, 0.86 eV, is well under HSE06's, 2.99, so their edges may be other states than the real ones, or have other shapes.", "A check of the slopes at some points suggests that the interpolation makes the holes about 8% too heavy.", "The remaining notes are on the crystal's structure and ground state.", "The magnetic order is undecided, since the lowest states are too close to rank with confidence.", "The gap depends on the order: in r²SCAN and on the same k-points, another state, with a net moment of 7.0 μB per formula unit, has a gap that is 0.14 eV wider."]}, "run_times": {"this_property": ["r²SCAN single point with band energies, 5 runs (21 atoms, 160 k-points, spin-polarised): from 43 s (bands at 30 k-points) to 3.0 min (bands at 320 k-points) on 16 vCPUs (AMD EPYC), summing to 8.1 min.", "BoltzTraP2, band interpolation and Boltzmann transport (21 atoms, 52 bands, 129 irreducible k-points): 11 s on 4 vCPUs (AMD EPYC).", "Together these used 2.2 vCPU-hours."]}}